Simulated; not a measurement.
{"material": "amorphous SiO₂/largely crystalline HfO₂ with an oxide layer of 75% Sn and 25% La", "family": "dipole layers between amorphous silica and largely crystalline hafnia", "design": {"dopant": "Sn", "codopant": "La", "share": 25}, "added_cations_1e14_per_cm2": {"La": 1.81, "Sn": 5.44}, "method": "Learned potentials made this structure. NEP89 quenched the two films, and PET-MAD relaxed them, and then, with every mass set to 25 u, melted the middle of the stack at 5000 K, held it at 3200 K for 4.5 ps, cooled it to 1400 K in 9 ps and then to 100 K, and relaxed it. r²SCAN at 500 eV (PAW, Γ point, dipole correction) then relaxed it for up to 12 steps, towards 0.12 eV/Å. Atoms tagged 0 stayed where the potentials put them, and those tagged 2 moved as one body. The undoped stacks' and crystalline oxides' values were calculated beforehand in the DFT code, with the same PAW files. A threshold shift is the vacuum step of a blank, which is the same stack with a layer of HfO₂, less this stack's.", "check_against_measurements": "This method missed its check: for six elements, differences between mean shifts were 0.32 V off, where 0.25 was allowed and predicting no change gives 0.44. That supports a large change's direction, and not its size. The other quantities are unchecked. No measured shift was compared for Sn.", "limits": "There is no silicon channel, gate metal or fixed charge, and the layer was put at the interface by hand. The potentials have no explicit long-range electrostatics. PET-MAD's energies favour large dipoles more than r²SCAN's do, so it probably exaggerates differences between layers. The slab's free faces can set its gap. The melt's height is fixed by an assumed volume for each oxide, which the added thickness mostly repeats.", "note": "This is one small glass. Its step scatters from glass to glass by 0.6 to 1.2 V, depending on the layer, so only the mean of many is a prediction. A state's shares are as the DFT code divides it among the atoms, and another division would give other shares.", "zero_of_the_shifts": "The blank only adds HfO₂ to HfO₂, which should shift nothing, yet its vacuum step lies 0.26 ± 0.05 V from that of the stack with no layer, for an unknown cause. So the zero of these shifts is unsure by about that much, and those from the blank were mostly more negative than the measured ones. This layer's mean shift is negative from the blank and positive from the stack with no layer, so the calculation doesn't show which way it moves a threshold.", "threshold_shift_of_all_cells_V": {"mean": -0.218, "standard_error": 0.074, "cells": 124, "mean_from_the_stack_with_no_layer": 0.048}, "r2SCAN": {"vacuum_step_hafnia_less_silica_eV": -0.949, "slab_gap_eV": 2.886, "highest_filled_state_shares": {"O": 0.94, "Si": 0.0, "Hf": 0.05, "Sn": 0.0, "La": 0.0}, "lowest_empty_state_shares": {"O": 0.61, "Si": 0.02, "Hf": 0.04, "Sn": 0.32, "La": 0.02}, "threshold_shift_V": 0.495, "largest_force_left_eV_per_angstrom": 0.073, "dopants": {"La": {"effective_coordination_number": 3.98, "oxygen_bond_angstrom": 2.353, "share_of_its_oxygens_on_Si": 0.5, "share_of_its_oxygens_on_Hf": 0.5}, "Sn": {"effective_coordination_number": 5.04, "oxygen_bond_angstrom": 2.033, "share_of_its_oxygens_on_Si": 0.33, "share_of_its_oxygens_on_Hf": 0.62}}, "Si_O_Si_bridges": 42, "oxygens_on_one_Si": 13, "O_O_bonds": 0}, "structure_from_the_learned_potentials": {"cell_angstrom": [10.5, 10.5, 30.0], "elements": "O O Si Si Si O O O Si O O Si O O Si O Si O Si Si O O O O O Si O Si O O O O Si O Si Si O O Si O O O O Si O O O O O O Si O O Si O O O O O O Si O Si O Si Si O O O Si Si O O O O O O O Hf O O Hf O Hf O Hf Hf O Hf O Hf Hf O O Hf O O O Hf O O O O O O Hf O O Hf O O Hf O O Hf O Hf O Hf O Hf Hf Hf O Hf O Hf O O O Hf O O O O O O O O O Hf O O Hf Sn Sn O O O O O La Sn O O O O Sn Sn O O O O O La Sn O", "tags": "11100011100110011011101000011110000000100010011110101111001111101011100022111121112122111221121122212221122111211111211112212211121212112211111211111111111111111111111", "positions_angstrom": [[5.911, 8.176, 9.566], [9.799, 1.327, 10.279], [1.242, 7.066, 11.093], [5.177, 0.056, 7.156], [10.236, 8.836, 7.542], [8.065, 0.122, 8.855], [4.833, 3.298, 15.234], [3.302, 9.421, 9.449], [9.803, 2.118, 11.706], [1.141, 4.42, 7.936], [4.697, 5.555, 5.976], [3.433, 4.154, 15.353], [0.1, 1.548, 16.493], [2.021, 5.082, 5.571], [1.091, 3.98, 6.369], [2.391, 8.088, 11.608], [10.464, 1.454, 14.818], [6.965, 6.523, 7.119], [9.266, 10.342, 9.89], [4.849, 4.691, 9.837], [1.195, 6.606, 9.539], [5.476, 10.496, 8.719], [8.043, 6.724, 9.526], [4.266, 1.364, 6.757], [8.49, 2.088, 7.126], [3.159, 6.142, 6.101], [2.283, 10.496, 5.786], [4.898, 9.405, 9.825], [1.639, 5.704, 11.795], [1.705, 0.36, 11.028], [5.649, 5.872, 10.634], [9.384, 10.019, 6.746], [2.674, 8.983, 6.299], [4.204, 9.258, 6.877], [2.622, 1.268, 6.769], [8.585, 3.684, 6.783], [8.774, 4.814, 7.963], [2.877, 6.382, 7.689], [2.697, 0.413, 9.763], [6.706, 0.15, 6.55], [2.934, 7.616, 5.418], [1.292, 8.655, 7.131], [2.895, 10.104, 13.189], [8.154, 0.487, 7.277], [1.854, 2.555, 6.191], [8.733, 9.666, 11.273], [3.235, 4.815, 9.658], [9.008, 0.737, 14.621], [4.952, 3.482, 10.903], [9.471, 7.399, 7.349], [4.393, 2.142, 11.636], [7.084, 4.106, 6.192], [6.781, 2.169, 17.859], [1.874, 0.85, 12.669], [4.792, 9.267, 11.505], [4.062, 7.944, 13.814], [10.009, 3.853, 5.936], [5.543, 4.683, 8.339], [6.051, 0.163, 14.767], [10.27, 7.568, 11.601], [8.869, 8.248, 12.047], [7.437, 7.48, 11.814], [3.562, 8.79, 12.482], [2.164, 1.002, 8.329], [6.72, 7.054, 10.398], [2.068, 5.464, 8.752], [0.071, 3.523, 11.746], [3.99, 1.236, 10.335], [8.311, 2.268, 12.319], [8.352, 6.4, 7.982], [6.032, 5.204, 6.866], [10.206, 9.215, 9.123], [9.34, 3.291, 22.938], [1.835, 10.152, 22.319], [9.513, 9.961, 18.795], [4.392, 1.124, 20.815], [5.007, 3.563, 20.078], [4.669, 6.635, 19.037], [3.277, 8.552, 22.768], [2.781, 4.362, 13.912], [10.332, 5.147, 20.978], [8.51, 6.155, 17.833], [9.919, 8.636, 24.582], [5.901, 3.71, 21.876], [1.865, 1.557, 24.244], [3.046, 1.516, 22.581], [7.56, 9.563, 19.016], [5.017, 5.709, 21.719], [0.379, 8.575, 18.07], [4.094, 3.334, 22.734], [8.652, 1.373, 22.733], [0.437, 0.03, 20.58], [8.943, 7.655, 16.427], [6.776, 4.708, 23.478], [5.902, 10.416, 21.672], [4.562, 3.568, 17.734], [9.731, 6.986, 22.697], [7.178, 7.699, 24.509], [5.902, 6.572, 23.557], [1.692, 1.667, 20.803], [9.846, 10.127, 22.443], [1.47, 3.508, 22.444], [1.946, 8.604, 24.398], [6.674, 1.917, 22.293], [7.472, 9.008, 21.008], [0.592, 6.878, 24.158], [1.689, 6.767, 22.459], [6.867, 0.9, 19.854], [5.964, 7.329, 20.535], [10.057, 3.065, 18.874], [1.858, 4.983, 24.467], [0.922, 3.552, 20.41], [1.944, 3.937, 18.642], [8.922, 8.466, 13.679], [8.133, 2.751, 19.45], [3.038, 8.174, 20.798], [8.685, 5.195, 22.699], [7.377, 7.381, 18.958], [0.663, 3.312, 17.105], [7.419, 2.97, 15.085], [1.101, 6.806, 20.436], [2.989, 5.128, 22.758], [0.477, 3.34, 24.138], [3.61, 5.619, 16.097], [8.348, 8.495, 23.104], [9.861, 1.375, 24.426], [3.502, 8.871, 18.775], [0.26, 8.532, 20.49], [7.74, 4.027, 20.957], [7.345, 10.289, 23.102], [5.051, 1.725, 19.002], [9.882, 5.166, 24.479], [9.395, 1.547, 20.815], [5.362, 8.343, 22.32], [7.377, 6.737, 22.044], [2.518, 5.092, 20.683], [3.907, 6.719, 23.819], [4.273, 10.476, 23.006], [10.165, 6.745, 18.734], [7.61, 4.434, 18.308], [0.976, 4.625, 13.182], [9.897, 4.844, 16.617], [2.051, 7.372, 18.579], [0.653, 10.225, 24.032], [3.783, 4.878, 19.054], [6.281, 3.758, 16.684], [4.019, 0.507, 17.853], [7.253, 5.477, 15.97], [5.532, 1.626, 12.636], [1.052, 8.44, 16.099], [1.71, 9.932, 18.874], [6.59, 8.559, 15.41], [7.234, 1.402, 13.739], [1.553, 0.992, 14.499], [0.206, 1.18, 12.734], [9.62, 5.686, 13.81], [5.328, 9.18, 19.745], [2.89, 7.395, 15.442], [10.176, 7.465, 14.866], [2.955, 2.118, 12.503], [6.806, 9.526, 17.235], [10.4, 3.163, 14.579], [1.386, 6.568, 14.376], [2.417, 3.134, 16.129], [3.772, 0.887, 15.518], [8.762, 4.391, 14.994], [3.917, 8.601, 16.637]]}, "structure_after_r2SCAN": {"cell_angstrom": [10.5, 10.5, 30.0], "elements": "O O Si Si Si O O O Si O O Si O O Si O Si O Si Si O O O O O Si O Si O O O O Si O Si Si O O Si O O O O Si O O O O O O Si O O Si O O O O O O Si O Si O Si Si O O O Si Si O O O O O O O Hf O O Hf O Hf O Hf Hf O Hf O Hf Hf O O Hf O O O Hf O O O O O O Hf O O Hf O O Hf O O Hf O Hf O Hf O Hf Hf Hf O Hf O Hf O O O Hf O O O O O O O O O Hf O O Hf Sn Sn O O O O O La Sn O O O O Sn Sn O O O O O La Sn O", "tags": "11100011100110011011101000011110000000100010011110101111001111101011100022111121112122111221121122212221122111211111211112212211121212112211111211111111111111111111111", "positions_angstrom": [[5.884, 8.124, 9.454], [9.829, 1.33, 10.201], [1.201, 7.056, 11.038], [5.177, 0.056, 7.156], [10.236, 8.836, 7.542], [8.065, 0.122, 8.855], [4.821, 3.219, 15.022], [3.288, 9.387, 9.392], [9.79, 2.16, 11.598], [1.141, 4.42, 7.936], [4.697, 5.555, 5.976], [3.398, 4.021, 15.191], [0.029, 1.396, 16.28], [2.021, 5.082, 5.571], [1.091, 3.98, 6.369], [2.332, 8.094, 11.548], [10.423, 1.342, 14.6], [6.965, 6.523, 7.119], [9.275, 10.346, 9.872], [4.841, 4.685, 9.828], [1.158, 6.61, 9.485], [5.476, 10.496, 8.719], [8.036, 6.712, 9.524], [4.266, 1.364, 6.757], [8.49, 2.088, 7.126], [3.159, 6.142, 6.101], [2.283, 10.496, 5.786], [4.883, 9.353, 9.76], [1.641, 5.701, 11.721], [1.683, 0.291, 10.995], [5.632, 5.865, 10.638], [9.384, 10.019, 6.746], [2.674, 8.983, 6.299], [4.204, 9.258, 6.877], [2.622, 1.268, 6.769], [8.585, 3.684, 6.783], [8.774, 4.814, 7.963], [2.877, 6.382, 7.689], [2.682, 0.37, 9.737], [6.706, 0.15, 6.55], [2.934, 7.616, 5.418], [1.292, 8.655, 7.131], [2.976, 10.063, 13.096], [8.154, 0.487, 7.277], [1.854, 2.555, 6.191], [8.741, 9.691, 11.266], [3.229, 4.817, 9.657], [8.976, 0.61, 14.396], [4.945, 3.454, 10.86], [9.471, 7.399, 7.349], [4.386, 2.106, 11.574], [7.084, 4.106, 6.192], [6.715, 1.988, 17.617], [1.884, 0.789, 12.61], [4.798, 9.162, 11.427], [4.016, 7.807, 13.704], [10.009, 3.853, 5.936], [5.543, 4.683, 8.339], [6.038, 0.011, 14.552], [10.225, 7.54, 11.552], [8.835, 8.242, 11.99], [7.379, 7.526, 11.759], [3.557, 8.713, 12.403], [2.164, 1.002, 8.329], [6.688, 7.046, 10.352], [2.068, 5.464, 8.752], [0.028, 3.571, 11.588], [3.962, 1.204, 10.289], [8.304, 2.283, 12.227], [8.352, 6.4, 7.982], [6.032, 5.204, 6.866], [10.206, 9.215, 9.123], [9.274, 3.102, 22.699], [1.768, 9.963, 22.08], [9.438, 9.79, 18.6], [4.336, 0.96, 20.596], [4.903, 3.4, 19.855], [4.624, 6.428, 18.795], [3.21, 8.363, 22.528], [2.769, 4.31, 13.754], [10.258, 4.94, 20.756], [8.451, 5.994, 17.648], [9.852, 8.446, 24.343], [5.834, 3.516, 21.648], [1.798, 1.368, 24.005], [2.979, 1.326, 22.342], [7.483, 9.379, 18.813], [4.948, 5.519, 21.496], [0.3, 8.403, 17.888], [4.028, 3.145, 22.494], [8.585, 1.183, 22.494], [0.377, -0.144, 20.35], [8.926, 7.536, 16.31], [6.709, 4.519, 23.239], [5.833, 10.229, 21.454], [4.505, 3.376, 17.506], [9.665, 6.796, 22.457], [7.111, 7.509, 24.27], [5.836, 6.383, 23.318], [1.632, 1.487, 20.558], [9.779, 9.938, 22.203], [1.403, 3.318, 22.205], [1.879, 8.414, 24.158], [6.609, 1.729, 22.076], [7.405, 8.822, 20.784], [0.525, 6.689, 23.918], [1.622, 6.578, 22.22], [6.807, 0.724, 19.619], [5.873, 7.139, 20.307], [9.99, 2.896, 18.615], [1.791, 4.793, 24.228], [0.853, 3.358, 20.168], [1.868, 3.771, 18.391], [8.877, 8.4, 13.62], [8.084, 2.548, 19.207], [3.001, 7.979, 20.563], [8.618, 5.006, 22.459], [7.3, 7.204, 18.746], [0.588, 3.166, 16.848], [7.418, 2.835, 14.936], [1.029, 6.606, 20.203], [2.922, 4.939, 22.519], [0.41, 3.151, 23.899], [3.516, 5.463, 16.003], [8.281, 8.306, 22.865], [9.794, 1.186, 24.186], [3.436, 8.722, 18.573], [0.227, 8.349, 20.252], [7.661, 3.821, 20.701], [7.278, 10.099, 22.862], [4.998, 1.567, 18.788], [9.815, 4.977, 24.24], [9.344, 1.383, 20.58], [5.295, 8.154, 22.081], [7.308, 6.552, 21.8], [2.448, 4.905, 20.436], [3.84, 6.529, 23.58], [4.206, 10.287, 22.766], [10.104, 6.554, 18.548], [7.548, 4.253, 18.069], [0.957, 4.588, 13.067], [9.831, 4.733, 16.418], [1.985, 7.213, 18.335], [0.586, 10.036, 23.792], [3.703, 4.698, 18.798], [6.242, 3.619, 16.49], [3.947, 0.352, 17.658], [7.189, 5.369, 15.765], [5.561, 1.549, 12.498], [1.02, 8.344, 15.913], [1.644, 9.773, 18.669], [6.536, 8.397, 15.21], [7.23, 1.29, 13.584], [1.506, 0.8, 14.356], [0.213, 1.255, 12.646], [9.55, 5.625, 13.648], [5.271, 9.004, 19.526], [2.838, 7.246, 15.326], [10.135, 7.357, 14.741], [2.966, 2.058, 12.461], [6.711, 9.364, 17.04], [10.387, 3.085, 14.465], [1.322, 6.412, 14.297], [2.384, 2.954, 15.901], [3.76, 0.764, 15.368], [8.699, 4.3, 14.792], [3.882, 8.448, 16.475]]}, "run_times": ["melt and quench of 2 cells with the learned potential PET-MAD, 64 runs (167 atoms): 2,199 to 6,487 s each on 4 vCPUs (AMD EPYC, Intel Xeon).", "r²SCAN relaxation, 127 runs (167 atoms): 126 to 1,233 s each on 16 vCPUs (AMD EPYC, Intel Xeon).", "HSE06 single point, 4 runs (167 atoms): 661 to 1,401 s each on 16 vCPUs (AMD EPYC, Intel Xeon)."]}